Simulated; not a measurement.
{"formula": "VCr2Si", "space_group": "P4_2/mmc", "property": "magnetic moments under pressure", "method": {"name": "r²SCAN, from cells of slightly less and more volume with the shape and atoms relaxed, at 0 K", "program": "dft", "known_error": "In our tests of r²SCAN on three strongly magnetic metals, the net moment's fall with pressure was within 12% of the measured one in two of them, but three times too small in YFe₂, and in 29 crystals whose d ln m/d ln V was 1 or more, another meta-GGA found no magnetic order in half, and typically differed by a factor of two in the rest."}, "notes": ["The remaining notes are on the crystal's structure and ground state.", "r²SCAN puts the magnetic metals Cr, Fe and Co too low in energy beside many of their compounds, so one that has been made can seem unstable, most of all where that element is among its competing phases."], "caution": "Some of these results are doubtful; see the notes after them.", "values": {"log_moment_slope_with_log_volume": null, "hydrostatic_bulk_modulus_GPa": 127}, "structure": {"cell": {"a": 4.551, "c": 4.529}, "sites": [["V", "2e", 0, 0, 0.25], ["Cr", "4k", 0.2524, 0.5, 0.5], ["Si", "2c", 0, 0.5, 0]], "relaxed_in": "r²SCAN", "starting_structure": "a calculated one from the Open Quantum Materials Database"}, "ground_state": {"method": "r²SCAN", "program": "dft", "energy_above_hull_meV_per_atom": 35, "magnetic_order": "antiferromagnetic", "kind_of_order_is_decided_in_this_method": false}, "notes_on_the_results": {"notes": ["With 0.5% less and more volume (steps of 0.005 in ln V), and the shape and atoms relaxed, in the same magnetic order, the pressure changes by +0.601 and −0.673 GPa, which is a bulk modulus of 127 GPa. Each 1% of volume changes a by 0.31% and c by 0.37%.", "The integral of the spin density's size, which is 0.32 μB per atom, changes by −45.64% when squeezed and by +26.79% when stretched. Those make no single slope, as where the spin state changes. The squeezed side alone gives a d ln m/d ln V of 91.28 and the stretched side 53.58, and neither counts as a result.", "The usual steps of 2%, with a looser tolerance on the forces, were set aside, since their pressures changed unevenly and a cell's spin density had fallen by over half, or doubled. That may be the crystal's own response, in which case these results hold only for small changes of volume, or it may be numerical, as where a run ends in a higher electronic state. Even at the small step the two sides' moduli differ by about a tenth or more, so their mean is rough.", "Its elastic constants, which are themselves uncertain, give a hydrostatic bulk modulus that differs by over 5%, so the modulus and any slopes are rough.", "The three cells that give the values were all relaxed in the DFT code. The run times, inputs and messages also cover those of the larger steps.", "The remaining notes are on the crystal's structure and ground state.", "The crystal lies 35 meV per atom above another structure of this formula, one built by analogy with a form of Mn₂VSi, in space group Fm-3m.", "The magnetic order is undecided, since the lowest states are too close to rank with confidence. DFT often gives a metal weak moments that the real one lacks, so this one's may not be real."]}, "run_times": {"this_property": ["r²SCAN relaxation in a fixed cell, 10 runs (8 atoms, 896 k-points, spin-polarised): from 39 s to 51 s (both of those: 3 steps) on 16 vCPUs (AMD EPYC), summing to 7.5 min.", "r²SCAN relaxation in a fixed cell, 7 runs (8 atoms, 896 k-points, spin-polarised): from 97 s (1 step) to 5.4 min (3 steps) on 4 vCPUs (Intel Xeon), summing to 22 min.", "Together these used 3.5 vCPU-hours."]}}